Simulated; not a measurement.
{"formula": "BiOCl", "space_group": "P4/nmm", "property": "a first look at the phonon spectrum and its stability", "method": {"name": "harmonic phonons in a learned potential, starting from the crystal as relaxed in r²SCAN+rVV10", "program": "the learned potential PET-OMat", "settings": {"potential": "PET-OMat"}, "run_in": "PET-OMat", "by_quantity": ["standard entropy: PET-OMat, harmonic, on a structure that the potential relaxed and DFT didn't, at 298 K", "heat capacity: PET-OMat, harmonic, at constant volume, on a structure that the potential relaxed and DFT didn't, at 298 K", "highest phonon at Γ without LO–TO splitting: PET-OMat, harmonic, on a structure that the potential relaxed and DFT didn't"], "in_general": "The potential, and not DFT, relaxes the crystal. Force constants come from moving each atom in a supercell. A potential has no electric fields or spins, so the LO–TO splitting is missing. In PET-MAD, 14 of 217 non-magnetic crystals known at room temperature have imaginary modes, and nine in ten of the stable ones' entropies lie within 8% of measured ones (CRC Handbook; Robie and Hemingway, 1995). The potential gives the forces, and no DFT is run. Our own scripts relax the crystal, and find the force constants and frequencies at the calculated wavevectors. phonopy interpolates, and the scripts sum over its modes.", "caveats": ["The potential has no electric fields, so a polar insulator's LO–TO splitting is missing, and the top of its spectrum may be too low. PET-OMat learned no dispersion forces, so the low modes that move whole layers, chains or molecules are unsure."]}, "notes": ["Dispersion: every mode's frequency in cm⁻¹ along three lines from Γ, in the reciprocal axes of the conventional cell, up to the wave that doubles the primitive cell. A point with * is interpolated."], "values": {"has_no_imaginary_phonon_by_a_learned_potential": true, "lowest_optical_phonon_at_Γ_(negative_if_imaginary)_by_a_learned_potential_in_cm⁻¹": 66, "highest_phonon_at_Γ_without_the_LO_shift_by_a_learned_potential_in_cm⁻¹": 480, "lowest_phonon_among_the_waves_that_double_the_cell_(negative_if_imaginary)_by_a_learned_potential_in_cm⁻¹": 20, "most_imaginary_phonon_(negative_or_0_if_there_is_none)_by_a_learned_potential_in_cm⁻¹": 0, "top_of_the_phonon_spectrum_by_a_learned_potential_in_cm⁻¹": 521, "mean_phonon_frequency_by_a_learned_potential_in_cm⁻¹": 204, "ratio_of_the_lowest_phonon_gap's_upper_edge_to_its_lower_(1_if_there_is_no_gap)_by_a_learned_potential": 1.3, "zero-point_energy_by_a_learned_potential_in_meV_per_atom": 38.0, "vibrational_entropy_at_298_K_by_a_learned_potential_in_J/(K·mol_of_atoms)": 32.9, "harmonic_heat_capacity_at_298_K_by_a_learned_potential_in_J/(K·mol_of_atoms)": 22.4}, "structure": {"origin_choice": 2, "cell": {"a": 3.887, "c": 7.377}, "sites": [["Bi", "2c", 0.25, 0.25, 0.17], ["O", "2a", 0.75, 0.25, 0], ["Cl", "2c", 0.25, 0.25, 0.6492]], "relaxed_in": "r²SCAN+rVV10", "starting_structure": "a measured one from the Crystallography Open Database"}, "notes_on_the_results": {"notes": ["Harmonic phonons in the learned potential PET-OMat, which learned PBE, from moving each atom in a supercell at least 15 Å across. The potential itself relaxed the crystal, to 20.09 Å³ per atom (8% more than in r²SCAN+rVV10, with c 7% longer), and every value here is for that structure, which DFT didn't relax. The potential has no electric fields, so a polar insulator's LO–TO splitting is missing, and the top of its spectrum may be too low. PET-OMat learned no dispersion forces, so the low modes that move whole layers, chains or molecules are unsure.", "Structure as PET-OMat, and not DFT, relaxed it: {\"group\": \"P4/nmm\", \"origin\": 2, \"cell\": {\"a\": 3.909, \"c\": 7.891}, \"sites\": [[\"Bi\", \"2c\", 0.25, 0.25, 0.1622], [\"O\", \"2a\", 0.75, 0.25, 0], [\"Cl\", \"2c\", 0.25, 0.25, 0.6625]]} Neighbours: Bi has 4 O at 2.34 Å and 4 Cl at 3.09 Å. O has 4 Bi at 2.34 Å. Cl has 4 Bi at 3.09 Å. The shortest Bi–Bi distance is 3.77 Å.", "Stability: no mode is imaginary at the wavevectors that were calculated, and the interpolation finds none between them, though it can miss a weak instability to a uniform strain.", "At Γ the optical modes are at 66 (×2), 72 (×2), 124 (×2), 134, 141, 193, 293 (×2), 391, 440 (×2) and 480 cm⁻¹. The whole spectrum's top is 521 cm⁻¹.", "On the zone's boundary, where a wave doubles the cell, the lowest mode at each point is 20 cm⁻¹ at Z, 59 cm⁻¹ at X, 59 cm⁻¹ at R, 68 cm⁻¹ at M and 72 cm⁻¹ at A. The softest has 93% of its kinetic energy on Bi, and moves the atoms mostly perpendicular to c. Bi moves furthest.", "Branches, with each element's share of their kinetic energy: 12 from 0 to 193 cm⁻¹ (49% Cl, 49% Bi); 6 from 252 to 521 cm⁻¹ (97% O). The gap between them is 59 cm⁻¹ wide, and the frequency of its upper edge is 1.30 times that of its lower edge.", "The mean frequency is 204 cm⁻¹. By element it is 95 for Bi, 382 for O and 136 for Cl. At 298 K the root-mean-square displacement along one axis, averaged over all directions, is 0.098 Å for Bi, 0.094 Å for O and 0.125 Å for Cl.", "The zero-point energy is 38.0 meV per atom, and the vibrational free energy, with it, is −16 meV per atom at 298 K, −147 at 600 K and −380 at 1000 K. At 298 K the entropy is 32.9 and the heat capacity at constant volume 22.4 J/(K·mol of atoms), which is 90% of 3R. These leave out anharmonicity, thermal expansion and any part of the electrons or spins.", "Along (ζ, 0, 0), ζ = 0: 0 (×3), 66 (×2), 72 (×2), 124 (×2), 134, 141, 193, 293 (×2), 391, 440 (×2), 480; ζ = 1/8*: 18, 26, 43, 66, 79, 83, 126, 126, 128, 136, 142, 189, 303, 345, 388, 436, 437, 476; ζ = 1/4: 38, 43, 65, 76, 96, 108, 124, 129, 132, 142, 149, 182, 328, 382, 415, 428, 431, 463; ζ = 3/8*: 53, 54, 62, 86, 114, 114, 127, 130, 131, 144, 151, 176, 359, 378, 392, 412, 439, 452; ζ = 1/2: 59 (×2), 72 (×2), 116 (×2), 126 (×2), 145 (×2), 165 (×2), 380 (×2), 388 (×2), 432 (×2).", "Along (ζ, ζ, 0), ζ = 0: as above; ζ = 1/8*: 24, 31, 60, 78, 86, 102, 125, 131 (×2), 137, 145, 186, 300, 381, 383, 426, 432, 475; ζ = 1/4: 50, 55, 86, 88, 93, 112, 121, 130, 135, 142, 150, 178, 268, 367, 382, 390, 461, 479; ζ = 3/8*: 50, 73, 84, 88, 103, 124, 128, 132, 147, 152, 152, 168, 253, 315, 338, 345, 484, 490; ζ = 1/2: 68 (×2), 88 (×2), 120 (×2), 139 (×2), 153 (×2), 155 (×2), 263 (×2), 321 (×2), 496 (×2).", "Along (0, 0, ζ), ζ = 0: as above; ζ = 1/8*: 9 (×2), 10, 66 (×2), 74 (×2), 123 (×2), 133, 147, 193, 293 (×2), 391, 440 (×2), 486; ζ = 1/4*: 15 (×2), 17, 65 (×2), 81 (×2), 118 (×2), 131, 159, 192, 293 (×2), 391, 440 (×2), 501; ζ = 3/8*: 19 (×2), 22, 65 (×2), 89 (×2), 111 (×2), 130, 171, 190, 293 (×2), 391, 440 (×2), 515; ζ = 1/2: 20 (×2), 23, 65 (×2), 95 (×2), 106 (×2), 129, 177, 188, 293 (×2), 391, 440 (×2), 521."]}, "run_times": {"this_calculation": ["The learned potential PET-OMat, relaxation, and finite-displacement phonons in a supercell (192 atoms, 36 displacements): 22 s on 4 vCPUs (Intel Xeon).", "phonopy, phonon spectrum and thermal properties from given force constants (6 atoms): 1 s on 4 vCPUs (Intel Xeon).", "phonopy, phonon dispersion from given force constants (6 atoms): 1 s on 4 vCPUs (Intel Xeon).", "Together these used 96 vCPU-seconds."]}}